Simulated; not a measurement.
{"formula": "Na2NpS3", "space_group": "C2/m", "property": "altermagnetism and spin splitting", "method": {"name": "r²SCAN", "program": "dft", "known_error": "Its classing of a given order agreed with a second analysis for all 137 antiferromagnets in our tests, so it is as sure as the calculated order and structure."}, "notes": ["These values belong to the calculated collinear order, which may well not be the real one, and another order would have others.", "The values leave out spin–orbit coupling.", "The remaining notes are on the crystal's structure and ground state.", "A partly filled 5f shell has several states in r²SCAN, and a calculation can end in one that is up to 0.1 eV per atom above the lowest, with another gap and another ranking of the magnetic orders.", "The moments on neptunium are the spins alone, without the orbital moment, which opposes the spin and is usually as large or larger. The real moments on neptunium, and their order, may be quite different, or they may vanish.", "r²SCAN puts the filled 5f levels of neptunium too high and the empty ones too low, so the real gap may be much wider than r²SCAN's.", "With spin–orbit coupling a gap in r²SCAN is usually too narrow, so it needn't be nearer the real one than the gap without.", "r²SCAN can choose the wrong magnetic order, or give one to a crystal that really has none."], "structure": {"cell": {"a": 6.984, "b": 12.092, "c": 6.975, "beta": 109.63}, "sites": [["Na", "2a", 0, 0, 0], ["Na", "2d", 0, 0.5, 0.5], ["Na", "4g", 0, 0.3402, 0], ["Np", "4h", 0, 0.1673, 0.5], ["S", "4i", 0.2218, 0, 0.7306], ["S", "8j", 0.2448, 0.1781, 0.2711]], "relaxed_in": "r²SCAN", "starting_structure": "a calculated one from the Alexandria database"}, "values": {"is_altermagnet": false, "largest_spin_moment_within_a_sphere_μB": 2.94}, "ground_state": {"method": "r²SCAN", "program": "dft", "energy_above_hull_meV_per_atom": 0, "magnetic_order": "antiferromagnetic"}, "notes_on_the_results": {"notes": ["In the calculated order, spins are parallel out to 4.02 Å, and opposed in all of the Np–Np pairs at 4.05 Å. The real crystal's pattern can be another.", "It isn't an altermagnet, since a translation takes one spin's atoms to the other's, which makes the two spins' bands the same at every k-point. None of the orders that were searched is one."]}}